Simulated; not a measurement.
{"formula": "ZnZrN2", "space_group": "P3m1", "property": "point defect", "of": {"defect": "interstitial H"}, "method": {"name": "DD-RSH-CAM supercell at one k-point, with the atoms held where r²SCAN left them after a search in PBEsol, and corrected for its size", "program": "VASP 6.6.1, with our DFT code for the band gap and the permittivities, and pydefect 0.10.1 for the correction", "known_error": "Hydrogen's levels were 0.13 eV from measured ones on average in eight semiconductors, though in wide gaps it came out deep where a shallow state is also seen."}, "notes": ["Charges from +1 to −1 were calculated, in a supercell of 72 atoms whose images lie 9.8 Å apart. There, at one mean-value k-point, away from Γ, VASP relaxed twelve defect structures with PBEsol, and then, with r²SCAN, the best at each charge that the defect held. A relaxation stops, often at its first step in the second functional, once it is predicted to gain under 4 meV more in the first or 8 meV in the second, and that gain is counted. One that runs out of steps may have up to 50 meV left. The size correction (after Kumagai and Oba) uses a static permittivity of 14 to 48 by axis.", "VASP then ran DD-RSH-CAM on four of the defect's structures and on the perfect cell, with the atoms held. Those are the states that were stable in r²SCAN or might become so, and the hybrid hasn't tested any other charge. The valence-band top is the perfect cell's highest level, moved by r²SCAN's step from its k-point to the true top, and the gap of 3.4 eV is DD-RSH-CAM's by our DFT code. DD-RSH-CAM's share of exact exchange falls from 100% at short range to 13% at long range, which is the inverse of the crystal's electronic permittivity, and is half way between at 0.3 Å. Where a band edge is made of d levels whose shell isn't full, DD-RSH-CAM's gap can be far too wide: by 1 to 3 eV in the monoxides from MnO to NiO (Liu et al., 2020, J. Phys.: Condens. Matter 32, 015502). In our tests it is 0.7 eV too wide in TiO₂, whose shell is empty, and in LiCoO₂, whose cobalt has no moment, it is 6.5 eV where HSE06 gives 4.2.", "Only its likeliest places were calculated, so a lower one may have been missed. Only the nearest neighbours are listed, so longer bonds may be left out.", "The remaining notes are on the crystal's structure and ground state.", "The gap in r²SCAN is typically 20 to 30% too narrow, by our tests."], "structure": {"cell": {"a": 3.279, "c": 5.274}, "sites": [["Zn", "1a", 0, 0, 0], ["Zr", "1b", "1/3", "2/3", 0.4479], ["N", "1a", 0, 0, 0.6332], ["N", "1c", "2/3", "1/3", 0.1898]], "relaxed_in": "r²SCAN", "starting_structure": "a calculated one from the Materials Project"}, "values": {"host_band_gap_eV": 3.39, "stable_charges": [1, -1], "transition_levels": [{"charges": "+1/-1", "above_valence_band_eV": 2.5, "below_conduction_band_eV": 0.89}]}, "ground_state": {"method": "r²SCAN", "program": "our DFT code", "energy_above_hull_meV_per_atom": 0, "magnetic_order": "none"}, "notes_on_the_results": {"notes": ["As the Fermi level rises through the gap, the defect's charge goes from +1 to −1. (+1/−1) lies 2.50 eV above the valence-band top and 0.89 eV below the conduction-band bottom. It takes more than one electron at once (negative U), and there the charge 0 lies 0.68 eV higher.", "Counting from the valence-band top, the study from r²SCAN's energies, in HSE06's gap of 3.2 eV, has (+1/−1) at 2.30 eV. That puts (+1/−1) 0.91 eV below HSE06's conduction-band bottom.", "At a charge of +1, it has 1 N at 1.03 Å. At a charge of −1, it has 1 Zr at 1.93 Å and 3 Zn at 1.97 Å."]}, "run_times": {"this_property": ["Our DFT code, r²SCAN DFPT permittivity and Born charges with their ground state (4 atoms, 240 k-points, further k-points of its own for the field's response): 8 s on 4 vCPUs (AMD EPYC 9R45).", "Our DFT code, RPA@r²SCAN dielectric matrix at one q-point with its ground state (4 atoms, 9 k-points, 441 empty bands, 150 eV screening cutoff): 3 s on 4 vCPUs (Intel Xeon).", "Our DFT code, DD-RSH-CAM single point (4 atoms, 240 k-points): 14 s on 16 vCPUs (Intel Xeon).", "Our DFT code, DD-RSH-CAM's screened stand-in single point with band energies (4 atoms, 240 k-points, bands at 2 k-points): 20 s on 16 vCPUs (AMD EPYC).", "Our DFT code, r²SCAN single point (4 atoms, 240 k-points): 5 s on 4 vCPUs (AMD EPYC).", "Our DFT code, HSE06 single point with band energies, 2 runs (4 atoms, 240 k-points): 15 s (bands at 1 k-point) and 16 s (bands at 2 k-points) on 16 vCPUs (AMD EPYC).", "Our DFT code, r²SCAN single point with band energies (4 atoms, 450 k-points, bands at 4 k-points): 5 s on 4 vCPUs (AMD EPYC).", "Our DFT code, r²SCAN DFPT Γ-point phonons, permittivity and Born charges with their ground state (4 atoms, 240 k-points, further k-points of its own for the field's response): 20 s on 4 vCPUs (AMD EPYC).", "pydefect, finite-size charge corrections, 18 runs: 2 to 4 s each on 4 vCPUs (AMD EPYC), summing to 56 s.", "Its runs, timed or not, include those on the perfect crystal, and the semilocal search for the defect's structures."]}}